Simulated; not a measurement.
{"formula": "KNaWO2F4", "space_group": "P4/nmm", "property": "electric field gradients and quadrupole couplings", "method": {"name": "r²SCAN", "program": "dft", "known_error": "In our tests on 74 crystals, 83 quadrupole couplings of various elements lay typically 10% from the measured ones, and within 25% four times in five, though small ones can be far off."}, "notes": ["The gradients are for atoms at rest. Vzz is the tensor's principal value of largest size. A coupling is the size of eQVzz/h, for the isotope's tabulated quadrupole moment Q (Stone, IAEA, INDC(NDS)-0833, 2021). A site's number counts its element's sites in the structure's order.", "Spin–orbit coupling is left out, which can move the gradients at and beside W. In our tests it moved some heavy elements' by next to nothing, and Bi's in Bi₂Se₃ by over half.", "We haven't compared a gradient at W with measurement, so the known error doesn't cover it.", "The remaining notes are on the crystal's structure and ground state.", "The gap in r²SCAN is typically 20 to 30% too narrow, by our tests."], "caution": "Some of these results are doubtful; see the notes after them.", "values": {"sites": {"K": {"Vzz_1e21_V_per_m2": 1.23, "asymmetry": 0.0, "isotope": "39K", "quadrupole_coupling_size_MHz": 1.8, "highest_NQR_line_MHz": 0.9}, "Na": {"Vzz_1e21_V_per_m2": -1.47, "asymmetry": 0.0, "Vzz_axis": "along c (towards a neighbouring O)", "isotope": "23Na", "quadrupole_coupling_size_MHz": 3.69, "highest_NQR_line_MHz": 1.85}, "W": {"Vzz_1e21_V_per_m2": -109, "asymmetry": 0.0}, "O1": {"Vzz_1e21_V_per_m2": -7.15, "asymmetry": 0.0, "isotope": "17O", "quadrupole_coupling_size_MHz": 4.43, "highest_NQR_line_MHz": 1.33}, "O2": {"Vzz_1e21_V_per_m2": -4.83, "asymmetry": 0.0, "isotope": "17O", "quadrupole_coupling_size_MHz": 2.99, "highest_NQR_line_MHz": 0.897}, "F": {"Vzz_1e21_V_per_m2": -8.51, "asymmetry": 0.91}}}, "structure": {"origin_choice": 2, "cell": {"a": 5.966, "c": 8.293}, "sites": [["K", "2a", 0.75, 0.25, 0], ["Na", "2c", 0.25, 0.25, 0.2729], ["W", "2c", 0.25, 0.25, 0.7564], ["O", "2c", 0.25, 0.25, 0.5437], ["O", "2c", 0.25, 0.25, 0.9791], ["F", "8j", 0.0216, 0.0216, 0.765]], "relaxed_in": "r²SCAN", "starting_structure": "a calculated one from the Materials Project"}, "ground_state": {"method": "r²SCAN", "program": "dft", "energy_above_hull_meV_per_atom": 148, "magnetic_order": "none"}, "notes_on_the_results": {"notes": ["Where the asymmetry is near 1, Vzz's sign and axis say little."]}, "run_times": {"this_property": ["r²SCAN single point with electric field gradients (18 atoms, 150 k-points): 15 s on 4 vCPUs (AMD EPYC)."]}}